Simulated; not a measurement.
{"formula": "Sr3Mn2NbO9", "space_group": "P-3m1", "property": "refractive index and optical absorption", "method": {"name": "r²SCAN+U by independent particles, moved to HSE06's gap, without excitons, local fields, phonons or spin–orbit coupling", "program": "dft", "known_error": "We have no test on magnets, and in our tests on 54 other crystals with direct gaps over 1.2 eV, it missed the refractive index measured below the gap by 3% on average."}, "notes": ["The onsets share the error of HSE06's gap. In our tests on 44 magnetic insulators of 3d metals, HSE06 missed the measured gap, mostly an edge of absorption, by 0.7 eV on average, and was usually too wide.", "The remaining notes are on the crystal's structure and ground state.", "In our tests on oxides, the gap in r²SCAN with a U missed measured ones by 0.5 eV on average, and was about as often too wide as too narrow.", "r²SCAN+U can choose the wrong magnetic order, or give one to a crystal that really has none."], "caution": "Some of these results are doubtful; see the notes after them.", "values": {"refractive_index_at_long_wavelengths": 2.53, "electronic_permittivity": 6.47, "refractive_index_at_589_nm": 3.19, "refractive_index_at_589_nm_by_polarisation": {"across c": 3.21, "along c": 3.08}, "birefringence_at_long_wavelengths": 0.636, "birefringence_at_589_nm": 1.521, "abbe_number": null, "onset_of_direct_absorption_at_1_per_μm_eV": 1.87, "onset_above_band_gap_eV": 0.21, "onset_of_direct_absorption_at_10_per_μm_eV": 1.98, "direct_absorption_at_589_nm_per_μm": 28, "efficiency_of_an_ideal_solar_cell_0.5_μm_thick_by_direct_absorption_percent": 23.2}, "structure": {"cell": {"a": 5.526, "c": 6.791}, "sites": [["Sr", "1a", 0, 0, 0], ["Sr", "2d", "1/3", "2/3", 0.3204], ["Mn", "2d", "1/3", "2/3", 0.8411], ["Nb", "1b", 0, 0, 0.5], ["O", "3e", 0.5, 0, 0], ["O", "6i", 0.1678, 0.8322, 0.6684]], "relaxed_in": "r²SCAN+U (U = 1.7 eV on Mn)", "starting_structure": "a calculated one from the Alexandria database"}, "ground_state": {"method": "r²SCAN+U", "program": "dft", "energy_above_hull_meV_per_atom": 0, "magnetic_order": "antiferromagnetic"}, "notes_on_the_results": {"notes": ["Every transition is moved up by 0.89 eV, which makes the least direct gap 1.67 eV, as in HSE06. That is also its band gap, to within 0.02 eV.", "The transition across r²SCAN+U's least direct gap is weak: its Kane energy 2|p|²/m is 0.03 eV, as a mean over polarisations (0.04 across c and 0.00 along c). The first transition at that point whose mean Kane energy is 1 eV or more lies 0.35 eV higher.", "Some polarisation reaches 1 per μm at 1.83 eV, and at 2.13 eV all of them do, a spread of 0.30 eV.", "Up to 9 eV, the mean ε₂, smoothed, has peaks of 9.6 at 2.1 eV, 2.2 at 3.9 eV and 8.2 at 5.9 eV.", "Light of 589 nm lies above the direct gap, so the index there is the real part of a complex one, which we haven't tested and which can change fast with the wavelength. The mean index doesn't rise from 656 nm to 486, where it is 3.40 and 2.24, so it has no Abbe number.", "The mean indices, the absorption, its onsets and the efficiency are from n and k averaged over the three principal polarisations, whose permittivities are the eigenvalues of the complex tensor. The electronic permittivity is the mean of those eigenvalues in the static limit, and so needn't be the mean index squared. At 589 nm the three polarisations have indices of 2.46, 2.53 and 4.60, and coefficients 4πk/λ of 1.6, 1.5 and 80 per μm. The principal polarisations aren't all linear here, so their indices differ from those of linear ones, which give the birefringence. The calculated state has less symmetry than the space group, so the principal polarisations aren't those that the space group singles out, and this spectrum is that of one domain. A figure across c is from ε averaged over that plane. The onsets that are given for single polarisations are for linear ones, which needn't be these. Where the polarisations differ much, a real film or powder can be far from their mean, depending on its grains' size and orientation.", "Sunlight (AM1.5G) offers 23.9 mA/cm² above the band gap of 1.65 eV, of which a film 500 nm thick on a mirror, with no reflection at its front, absorbs 18.7. With only the radiative loss of a perfect absorber with that gap, a film's efficiency would be 23.2%. That is as uncertain as the absorption near the edge.", "The shift exceeds the gap that it corrects, so the strength of the absorption near the edge is uncertain. Where that absorption is strong, the index is uncertain too, even at long wavelengths. In a magnet one shift for all transitions is crude, and those within an ion's own shell, which colour many such crystals, are missing. Its magnetic order, with its orbitals, has less symmetry than the given structure, and so adds to any difference between polarisations. Domains, or warmth, would average that part out.", "The order of its spins splits polarisations that the given structure makes alike, so the spread of the onsets is unsure, and the birefringence may owe something to that order.", "The remaining notes are on the crystal's structure and ground state.", "In its magnetic order, a distortion strains the crystal by up to 2.5% and shifts atoms by up to 0.06 Å, which is averaged out in the structure that is given."]}, "run_times": {"this_property": ["HSE06 single point with band energies (30 atoms, 18 k-points, bands at 10 k-points, spin-polarised): 90 s on 16 vCPUs (AMD EPYC).", "r²SCAN+U single point with independent-particle optics, 2 runs (30 atoms, 120 k-points, spin-polarised): 45 s (1 k-point for the optics, 98 empty bands) and 92 min (142 empty bands) on 16 vCPUs (AMD EPYC).", "Together these used 25 vCPU-hours."]}}